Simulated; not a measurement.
{"formula": "CsTbS2", "space_group": "P6_3/mmc", "property": "band gap under pressure", "method": {"name": "r²SCAN+rVV10, from cells of slightly less and more volume with the shape and atoms relaxed, at 0 K", "program": "our DFT code", "known_error": "In our tests of r²SCAN on nine mostly stiff crystals without moments, the gap's dE/d ln V was on average 1.0 eV from the measured one and its dE/dP 7 meV per GPa, though a soft crystal's error per GPa can be many times that; none of those tests used our PAW files with 4f in the core."}, "notes": ["With 4f held in the core, the band edges are those of the other electrons, and the real crystal may have a 4f level between them.", "The remaining notes are on the crystal's structure and ground state.", "Tb is calculated as trivalent, with its 4f electrons held in the core, so their moment and levels are left out. Its PAW file is pslibrary's, regenerated with an added f projector that was set by agreement with VASP.", "The gap in r²SCAN+rVV10 is usually too narrow, but the 4f levels that are left out, above all Pr's and Tb's, can really lie inside a wide gap, and make the real one narrower still."], "values": {"gap_slope_with_pressure_meV_per_GPa": -38.1, "gap_slope_with_log_volume_eV": 1.81, "least_direct_gap_slope_with_log_volume_eV": 2.17, "hydrostatic_bulk_modulus_GPa": 47.5}, "structure": {"cell": {"a": 4.072, "c": 16.019}, "sites": [["Cs", "2c", "1/3", "2/3", 0.25], ["Tb", "2a", 0, 0, 0], ["S", "4f", "1/3", "2/3", 0.5921]], "relaxed_in": "r²SCAN+rVV10", "starting_structure": "a calculated one from the Materials Project"}, "ground_state": {"method": "r²SCAN+rVV10", "program": "our DFT code", "energy_above_hull_meV_per_atom": 0, "band_gap_eV": 2.48, "magnetic_order_without_4f_moments": "none"}, "notes_on_the_results": {"notes": ["With 2% less and more volume (steps of 0.02 in ln V), and the shape and atoms relaxed, the pressure changes by +0.99 and −0.91 GPa, which is a bulk modulus of 47.5 GPa. Each 1% of volume changes a by 0.35% and c by 0.31%.", "The r²SCAN+rVV10 gap changes by −37 meV when squeezed and by +35 meV when stretched, so dE/d ln V is 1.81 eV and dE/dP is −38.1 meV per GPa.", "The least direct gap changes by −47 meV when squeezed and by +40 meV when stretched, so its dE/d ln V is 2.17 eV and its dE/dP is −45.7 meV per GPa."]}, "run_times": {"this_property": ["Our DFT code, r²SCAN+rVV10 relaxation in a fixed cell, 5 runs (8 atoms, 243 k-points): from 7 s (1 step) to 11 s (3 steps) on 16 vCPUs (AMD EPYC), summing to 42 s.", "Our DFT code, r²SCAN+rVV10 single point with band energies, 3 runs (8 atoms, 72 k-points, bands at 27 k-points): 13 to 14 s each on 4 vCPUs (AMD EPYC), summing to 40 s.", "Together these used 14 vCPU-minutes."]}}